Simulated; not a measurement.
{"formula": "Ba2YNbO6", "space_group": "Fm-3m", "property": "Raman spectrum", "method": {"name": "harmonic modes at Γ, from force constants, Born charges and Raman tensors by perturbation theory in r²SCAN, with Placzek's formula for a powder's areas at 532 nm and 300 K, off resonance", "program": "The DFT code, with our own scripts for the modes, their symmetries and their areas", "known_error": "In our tests on 40 insulators, half of 110 measured Raman lines were met within 1.4%, and nine in ten within 7%; none of those crystals had an imaginary mode at Γ."}, "notes": ["Strongest means of largest area. Widths aren't calculated, and a narrow line may stand taller.", "Only a few kinds of bond are examined in naming a mode's motion, so it may also stretch others.", "The remaining notes are on the crystal's structure and ground state.", "In a wide-gap oxide of Ti, V, Nb, Ta, Mo or W, the gap in r²SCAN is typically 0 to 15% below the measured edge of absorption, by our tests."], "caution": "Some of these results are doubtful; see the notes after them.", "structure": {"cell": {"a": 8.46}, "sites": [["Ba", "8c", 0.25, 0.25, 0.25], ["Y", "4a", 0, 0, 0], ["Nb", "4b", 0.5, 0.5, 0.5], ["O", "24e", 0.2641, 0, 0]], "relaxed_in": "r²SCAN", "starting_structure": "a measured one from the Crystallography Open Database"}, "values": {"lines_allowed_by_symmetry": 4, "strongest_line_cm-1": null, "strongest_line_percent_of_area": null, "strongest_line_efficiency_1e-9_per_cm_per_sr": null, "total_efficiency_1e-9_per_cm_per_sr": null, "lines": [{"frequency_cm-1": 93, "symmetry": "T2g", "area_percent_of_strongest": null, "kinetic_energy_and_motion": "Ba 99%"}, {"frequency_cm-1": 372, "symmetry": "T2g", "area_percent_of_strongest": null, "kinetic_energy_and_motion": "O 99%"}, {"frequency_cm-1": 546, "symmetry": "Eg", "area_percent_of_strongest": null, "kinetic_energy_and_motion": "O 100%; stretches Nb–O"}, {"frequency_cm-1": 808, "symmetry": "A1g", "area_percent_of_strongest": null, "kinetic_energy_and_motion": "O 100%; stretches Nb–O"}], "optical_modes_by_where_symmetry_allows_them": {"Raman": "A1g + Eg + 2T2g", "infrared": "4T1u", "neither Raman nor infrared": "T1g + T2u"}, "mean_electronic_permittivity": 4.43}, "measured": ["The measured highest Raman-active phonon that isn't an LO mode is about 806 cm⁻¹, by Raman scattering, on a polycrystal (Solodovnikov et al., Ceramics International, 2026).", "A measured frequency includes anharmonicity, which a harmonic one leaves out, and a mode that the measurement doesn't see can lie higher."], "ground_state": {"method": "r²SCAN", "program": "dft", "energy_above_hull_meV_per_atom": 0, "magnetic_order": "none"}, "notes_on_the_results": {"notes": ["By the unsettled areas, the line of largest area, at 93 cm⁻¹ and of symmetry T2g, has an efficiency of 105 × 10⁻⁹ per cm and steradian, and 45% of the area of all the lines. Together, they have 234 × 10⁻⁹ per cm and steradian.", "The line at 808 cm⁻¹ is 67% as strong as the strongest, so the calculation's error could make them change places.", "No strongest line or area counts as a value, since the structure is unstable as calculated.", "An imaginary frequency means that in r²SCAN the crystal would distort along that vibration. Moving the atoms along the vibration at 79i cm⁻¹ would lower the space group to I4/m, R-3 or C2/m, or further, depending on how its components are combined.", "An imaginary mode, T1g at 79i cm⁻¹, isn't Raman-active, and so isn't among the lines.", "Its harmonic spectrum, by frozen waves, has a mode of 79i cm⁻¹ at Γ, so the crystal may distort at 0 K, and all of this is for the undistorted structure."]}, "run_times": {"this_property": ["r²SCAN DFPT Γ-point phonons, permittivity and Born charges with their ground state (10 atoms, 4×4×4 k-mesh, further k-points of its own for the field's response): 38 s on 4 vCPUs (AMD EPYC).", "r²SCAN DFPT Raman tensors and χ⁽²⁾ with their ground state (10 atoms, 3×3×3 k-mesh, 4×4×4 k-mesh for the density and further k-points of its own for the field's response): 21 s on 16 vCPUs (AMD EPYC).", "Together these used 8.1 vCPU-minutes."]}}